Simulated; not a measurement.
{"conductor": "Ru (hcp)", "space_group": "P6_3/mmc (194)", "shape": "a free-standing (0001) film", "atoms_in_the_bare_cut's_repeat": "Ru2", "nominal_thickness_nm_at_r²SCAN's_lattice": 0.43, "series": ["The (0001) films of Ru (hcp)"], "about": "The ballistic conductance counts the channels that are open along the current, with the atoms at rest. It's the most that this perfect periodic structure could pass, with ideal contacts, and isn't a resistivity: a real line conducts far less once it's longer than a mean free path, and roughness can scatter its surface's states most.", "method": "Plane-wave PAW DFT in VASP, in r²SCAN, PBEsol, RPBE and PBEsol+SOC, at 450 eV, with the datasets Ru_pv, about 15 Å of vacuum and no dipole correction. The structure is r²SCAN's, and in PBEsol and RPBE it's scaled evenly to that method's own bulk volume, without being relaxed again. PBEsol+SOC adds spin–orbit coupling to PBEsol's converged potential, without further self-consistency. The self-consistent run, which gives the work function, has a Gaussian smearing of 0.06 eV, and k-points that span 60 Å or more. In its fixed potential we took the bands and their slopes at 1392 k-points in r²SCAN, on a mesh that is 4 times as fine near the Fermi level. Our own script then continued each level linearly across its cell of that mesh, found the chemical potential at 300 K, and averaged the number of open channels over the electrons' energies. The bulk's values are calculated likewise, along the same direction. The nominal thickness is that of a layer that holds the conductor's atoms at the bulk's mean volume for an atom. The excess energy is at 0 K, over as much of the bulk crystal as its atoms make. 1 fΩ m² is 10⁻¹⁵ Ω m², and one quantum is 77.5 µS.", "structure_found_by": "It's a flat cut through the crystal. It keeps r²SCAN's bulk lattice along its plane, in the shortest repeat. PBEsol relaxed all its atoms, both as cut and from a shaken start with no symmetry. The shaken one ended no lower, to within 3 meV, so r²SCAN then relaxed the other. Longer repeats and other packings weren't searched, so it needn't be the lowest form, and a real film might reconstruct or break up. r²SCAN's relaxation has 0.1 eV of smearing, and k-points that span 40 Å or more. With those it also tried a start with parallel moments and one with mixed signs. No moment of 0.1 μB stayed that lowers the cell by 3 meV, so the final runs start with no spin.", "tests": "Our sums gave free electrons' exact conductance within 1% in one, two and three dimensions, but they can miscount at a node or a small gap, usually upwards, unless the mesh there is very fine. Several metals' bulk conductances are within about 1% of those that a second code, our DFT code, gave by another method, and CoSi's and CuAl2's within 3%. A finer mesh moved most tested bulks' by at most about 1%. In seven films, of Cu, Ru, Mo, NiAl, MoP, CoSi and NbAs, a cutoff of 600 eV, 5 Å more vacuum, denser k-points or a finer mesh for the bands moved r²SCAN's conductance by at most 1.1%, its excess energy by 0.4% and its work function by 0.03 eV (0.7%). ", "lab_check": "The conductance hasn't been checked against measurements. The work functions missed our check, on 24 clean faces of ten elements, in films of 1.5 nm or more, against Derry, Kern and Worth's recommended values (as arXiv:1902.07811 quotes them). On average r²SCAN's were 0.28 eV (5.9%) off, PBEsol's 0.20 eV (4.2%) and RPBE's 0.41 eV (8.7%), mostly too low, where our mark was 5%. Their changes between faces were 38 to 43% off, against a mark of 35%, though about 89% had the right sign.", "results": {"r²SCAN": {"ballistic_conductance_along": {"[11-20]": {"in_quanta_of_2e2_over_h_per_nm_of_width": 8.69, "per_area_of_the_cross_section_per_fOhm_m2": 1.58, "the_bulk's_per_fOhm_m2": 1.46, "over_the_bulk's": 1.08, "quanta_with_the_chemical_potential_shifted_by_eV": {"-0.2": 9.84, "-0.1": 9.62, "+0.1": 9.11, "+0.2": 11.9}, "conductivity_over_the_bulk's_if_all_states_had_one_lifetime": 0.783}, "[1-100]": {"in_quanta_of_2e2_over_h_per_nm_of_width": 8.59, "per_area_of_the_cross_section_per_fOhm_m2": 1.56, "the_bulk's_per_fOhm_m2": 1.41, "over_the_bulk's": 1.11, "quanta_with_the_chemical_potential_shifted_by_eV": {"-0.2": 9.67, "-0.1": 9.5, "+0.1": 9.0, "+0.2": 11.7}, "conductivity_over_the_bulk's_if_all_states_had_one_lifetime": 0.783}}, "density_of_states_at_the_chemical_potential_per_eV_and_atom_of_the_conductor": 1.02, "the_bulk's_density_of_states": 0.771, "work_function_eV": 5.07, "excess_energy_eV_per_atom": 1.081, "excess_energy_per_nominal_surface_J_m2": 2.73}, "PBEsol": {"lengths_scaled_by": 0.9942, "ballistic_conductance_along": {"[11-20]": {"in_quanta_of_2e2_over_h_per_nm_of_width": 8.67, "per_area_of_the_cross_section_per_fOhm_m2": 1.59, "the_bulk's_per_fOhm_m2": 1.47, "over_the_bulk's": 1.08, "quanta_with_the_chemical_potential_shifted_by_eV": {"-0.2": 9.92, "-0.1": 9.69, "+0.1": 9.43, "+0.2": 12.3}, "conductivity_over_the_bulk's_if_all_states_had_one_lifetime": 0.789}, "[1-100]": {"in_quanta_of_2e2_over_h_per_nm_of_width": 8.56, "per_area_of_the_cross_section_per_fOhm_m2": 1.56, "the_bulk's_per_fOhm_m2": 1.42, "over_the_bulk's": 1.1, "quanta_with_the_chemical_potential_shifted_by_eV": {"-0.2": 9.77, "-0.1": 9.57, "+0.1": 9.28, "+0.2": 12.1}, "conductivity_over_the_bulk's_if_all_states_had_one_lifetime": 0.789}}, "density_of_states_at_the_chemical_potential_per_eV_and_atom_of_the_conductor": 1.02, "the_bulk's_density_of_states": 0.777, "work_function_eV": 5.16, "excess_energy_eV_per_atom": 1.146, "excess_energy_per_nominal_surface_J_m2": 2.92}, "RPBE": {"lengths_scaled_by": 1.0099, "ballistic_conductance_along": {"[11-20]": {"in_quanta_of_2e2_over_h_per_nm_of_width": 8.73, "per_area_of_the_cross_section_per_fOhm_m2": 1.57, "the_bulk's_per_fOhm_m2": 1.43, "over_the_bulk's": 1.09, "quanta_with_the_chemical_potential_shifted_by_eV": {"-0.2": 9.6, "-0.1": 9.73, "+0.1": 9.3, "+0.2": 12.0}, "conductivity_over_the_bulk's_if_all_states_had_one_lifetime": 0.783}, "[1-100]": {"in_quanta_of_2e2_over_h_per_nm_of_width": 8.63, "per_area_of_the_cross_section_per_fOhm_m2": 1.55, "the_bulk's_per_fOhm_m2": 1.38, "over_the_bulk's": 1.12, "quanta_with_the_chemical_potential_shifted_by_eV": {"-0.2": 9.45, "-0.1": 9.61, "+0.1": 9.18, "+0.2": 11.9}, "conductivity_over_the_bulk's_if_all_states_had_one_lifetime": 0.783}}, "density_of_states_at_the_chemical_potential_per_eV_and_atom_of_the_conductor": 1.15, "the_bulk's_density_of_states": 0.845, "work_function_eV": 4.88, "excess_energy_eV_per_atom": 0.935, "excess_energy_per_nominal_surface_J_m2": 2.31}, "PBEsol+SOC": {"lengths_scaled_by": 0.9942, "ballistic_conductance_along": {"[11-20]": {"in_quanta_of_2e2_over_h_per_nm_of_width": 8.58, "per_area_of_the_cross_section_per_fOhm_m2": 1.57, "the_bulk's_per_fOhm_m2": 1.46, "over_the_bulk's": 1.08, "quanta_with_the_chemical_potential_shifted_by_eV": {"-0.2": 9.78, "-0.1": 9.56, "+0.1": 9.31, "+0.2": 11.9}, "conductivity_over_the_bulk's_if_all_states_had_one_lifetime": 0.791}, "[1-100]": {"in_quanta_of_2e2_over_h_per_nm_of_width": 8.46, "per_area_of_the_cross_section_per_fOhm_m2": 1.55, "the_bulk's_per_fOhm_m2": 1.41, "over_the_bulk's": 1.1, "quanta_with_the_chemical_potential_shifted_by_eV": {"-0.2": 9.64, "-0.1": 9.43, "+0.1": 9.16, "+0.2": 11.7}, "conductivity_over_the_bulk's_if_all_states_had_one_lifetime": 0.791}}, "density_of_states_at_the_chemical_potential_per_eV_and_atom_of_the_conductor": 1.02, "the_bulk's_density_of_states": 0.78}}, "agreement_on_the_conductance_per_area": {"[11-20]": {"range_across_methods_as_percent_of_their_mean": 1, "it_is": "above the bulk's in every method"}, "[1-100]": {"range_across_methods_as_percent_of_their_mean": 1, "it_is": "above the bulk's in every method"}}, "inside_the_film": {"about": "In r²SCAN. The shares of the conductance along [11-20] weigh each state by its projections on the atoms' spheres, which favour d orbitals.", "layers": 2, "spacings_of_the_top_layers_in_the_bulk_and_here_A": [[2.132, 1.978]], "percent_of_the_conductance_by_layer_from_the_top": [["Ru", 50.0], ["Ru", 50.0]]}, "structure_in_r²SCAN": {"repeat_A": [[2.7086, 0.0, 0.0], [1.3543, 2.3458, 0.0]], "currents'_directions": {"[11-20]": [1.0, 0.0, 0.0], "[1-100]": [0.0, -1.0, 0.0]}, "atoms_A": [["Ru", 2.709, 1.564, 7.561], ["Ru", 1.354, 0.782, 9.539]]}, "run_times": ["r²SCAN relaxation of a bulk crystal, in VASP, 2 runs (2 atoms): 24 to 67 s each on 16 vCPUs (AMD EPYC).", "r²SCAN bands of a bulk crystal, in VASP (2 atoms): 178 s on 16 vCPUs (AMD EPYC).", "PBEsol relaxation of a bulk crystal, in VASP, 2 runs (2 atoms): 9 to 29 s each on 16 vCPUs (AMD EPYC).", "PBEsol bands of a bulk crystal, in VASP (2 atoms): 74 s on 16 vCPUs (AMD EPYC).", "RPBE relaxation of a bulk crystal, in VASP, 2 runs (2 atoms): 18 to 44 s each on 16 vCPUs (AMD EPYC, Intel Xeon).", "RPBE bands of a bulk crystal, in VASP (2 atoms): 67 s on 16 vCPUs (AMD EPYC).", "PBEsol bands with spin–orbit coupling of a bulk crystal, in VASP (2 atoms): 340 s on 16 vCPUs (AMD EPYC).", "PBEsol relaxation of a film, in VASP, 2 runs (2 atoms): 18 to 37 s each on 16 vCPUs (AMD EPYC, Intel Xeon).", "r²SCAN relaxation of a film, in VASP (2 atoms): 55 s on 16 vCPUs (AMD EPYC).", "r²SCAN single point of a film, in VASP, 2 runs (2 atoms): 90 to 106 s each on 16 vCPUs (AMD EPYC).", "r²SCAN bands of a film, in VASP (2 atoms): 556 s on 16 vCPUs (AMD EPYC).", "r²SCAN single point of a bulk crystal, in VASP (2 atoms): 41 s on 16 vCPUs (AMD EPYC).", "PBEsol bands of a film, in VASP (2 atoms): 231 s on 16 vCPUs (AMD EPYC).", "PBEsol single point of a bulk crystal, in VASP (2 atoms): 17 s on 16 vCPUs (AMD EPYC).", "RPBE bands of a film, in VASP (2 atoms): 194 s on 16 vCPUs (AMD EPYC).", "RPBE single point of a bulk crystal, in VASP (2 atoms): 25 s on 16 vCPUs (Intel Xeon).", "PBEsol bands with spin–orbit coupling of a film, in VASP (2 atoms): 1,145 s on 16 vCPUs (AMD EPYC)."]}